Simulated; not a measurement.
{"formula": "Ba2LaTi3O9", "space_group": "Cmmm", "property": "vacancy", "of": {"defect": "Ti vacancy", "site": ["Ti", "4j", 0, 0.1663, 0.5], "charge": 0}, "method": {"name": "r²SCAN+U (U = 1.4 eV on Ti) supercell, relaxed in a fixed cell", "program": "dft", "known_error": ""}, "notes": ["It is in a ferromagnetic supercell of 60 atoms that repeats every 9.7 Å.", "No start put an electron or a hole on a chosen atom, so a lower state in which one is trapped may have been missed.", "With a U, the energy of elemental Ti has a shift that is fitted to measured formation enthalpies.", "In the compound the chemical potential of Ti is at most its element's, and wherever it is lower, the vacancy costs less by as much.", "An element's sites are numbered in the order in which the structure lists them.", "The remaining notes are on the crystal's structure and ground state.", "r²SCAN+U can choose the wrong magnetic order, or give one to a crystal that really has none."], "caution": "Some of these results are doubtful; see the notes after them.", "structure": {"cell": {"a": 5.636, "b": 16.887, "c": 3.971}, "sites": [["Ba", "4i", 0, 0.3325, 0], ["La", "2a", 0, 0, 0], ["Ti", "2c", 0.5, 0, 0.5], ["Ti", "4j", 0, 0.1663, 0.5], ["O", "2b", 0.5, 0, 0], ["O", "4f", 0.25, 0.25, 0.5], ["O", "4i", 0, 0.1593, 0], ["O", "8q", 0.2409, 0.0789, 0.5]], "relaxed_in": "r²SCAN+U (U = 1.4 eV on Ti)", "starting_structure": "a guess, made by putting other elements into another crystal's structure, and relaxing or resizing it with learned potentials"}, "values": {"formation_energy_with_its_atom_put_in_its_element_eV": 3.38, "the_same_with_no_atom_moved_eV": 8.23, "element_as": "Ti's fitted energy", "change_of_net_moment_muB": null}, "ground_state": {"method": "r²SCAN+U", "program": "dft", "energy_above_hull_meV_per_atom": 0, "magnetic_order": "ferromagnetic"}, "notes_on_the_results": {"notes": ["Of the sites that DFT relaxed, the cheapest is Ti2.", "Relaxing moves the nearest atoms: 6 O by 0.22 Å outwards on average.", "It changes the crystal's net moment by −3.92 μB. The supercell loses most of its net moment, so a lone defect's effect on the moment may be very different.", "One La lies 6.6 Å away, about as far as the supercell reaches, yet its bond to one O, which is 4.4 Å from the defect, goes from 2.87 to 3.07 Å. So the distortion may be that of the defect and its copies together, and a lone one's may differ. A learned potential (PET-OMat) gave DFT its first guesses, and found no other low minimum by pushing the atoms around this vacancy. Also relaxed: Ti1, 0.35 eV higher (its largest move is La's 0.27 Å). That comparison is only on the relaxation's coarser k-points.", "The remaining notes are on the crystal's structure and ground state.", "The ground state's Fermi level lies about 0.6 eV above a gap of about 2.5 eV, with 1 electron between them for every 15 atoms.", "The crystal comes out as a metal with its U, which suits insulators: a U favours moments, and an order of charges or orbitals that would open a gap can be missed."]}, "run_times": {"this_property": ["The learned potential PET-OMat, relaxations of a supercell with a vacancy (59 atoms, 2 defect positions): 2.1 min on 16 vCPUs (AMD EPYC).", "r²SCAN+U relaxation in a fixed cell, 7 runs (3×3×3 k-mesh, spin-polarised): from 65 s (59 atoms, 6 steps) to 3.5 min (59 atoms, 8 steps) on 16 vCPUs (AMD EPYC), summing to 15 min.", "r²SCAN+U single point, 5 runs: from 17 s (59 atoms, 3×3×3 k-mesh) to 5.6 min (60 atoms, 192 k-points, spin-polarised) on 16 vCPUs (AMD EPYC), summing to 8.5 min.", "r²SCAN+U single point (15 atoms, 108 k-points, spin-polarised): 22 s on 4 vCPUs (AMD EPYC).", "Together these used 7.0 vCPU-hours.", "Its runs, timed or not, include those on the perfect crystal, but not any shared ones behind its element's energy."]}}